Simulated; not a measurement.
{"formula": "RaPbSi2O6", "space_group": "Cmcm", "property": "lattice thermal conductivity", "of": {"temperature_K": 600}, "method": {"name": "the phonons' Boltzmann equation with three-phonon, four-phonon and isotope scattering, and wave-like tunnelling between branches, on forces from r²SCAN", "program": "The DFT code, phono3py 4.13 and FourPhonon 1.3, with our own scripts for the force constants", "known_error": "In our tests near 300 K, some in PBEsol, crystals that were too anharmonic for this method or had imaginary modes came out at 0.3 to 4 times the measured value."}, "notes": ["The crystal is taken as perfectly ordered, and any mixing of its elements on one kind of site, as in a solid solution, would usually lower the conductivity, and greatly if their masses differ widely.", "An element's sites are numbered in the order in which the structure lists them.", "Ra is taken as one isotope, and the defects that radioactive decay leaves in a real crystal, which lower its conductivity, are left out.", "Wavevectors q are in the reciprocal axes of the conventional cell. After ≡ comes the shortest equivalent one.", "The vibrations are calculated without spin–orbit coupling, which can shift them with such heavy atoms.", "The remaining notes are on the crystal's structure and ground state.", "Nearly all the compounds of Ra from which the hull is built are copies of like elements' compounds, so a missing competing phase is likelier than usual.", "The gap in r²SCAN is typically 20 to 30% too narrow, by our tests.", "With spin–orbit coupling a gap in r²SCAN is usually too narrow, so it needn't be nearer the real one than the gap without."], "caution": "Some of these results are doubtful; see the notes after them.", "values": {"conductivity_W_per_m_K": null}, "structure": {"cell": {"a": 5.562, "b": 15.816, "c": 7.363}, "sites": [["Ra", "4c", 0, 0.2813, 0.25], ["Pb", "4c", 0, 0.5735, 0.25], ["Si", "8f", 0, 0.102, 0.5301], ["O", "4a", 0, 0, 0], ["O", "4c", 0, 0.8791, 0.25], ["O", "16h", 0.241, 0.1443, 0.05]], "relaxed_in": "r²SCAN", "starting_structure": "a guess, made by putting other elements into another crystal's structure, with its cell estimated from like compounds, by learned potentials and a fit to DFT's volumes"}, "ground_state": {"method": "r²SCAN", "program": "dft", "energy_above_hull_meV_per_atom": 0, "magnetic_order": "none"}, "notes_on_the_results": {"notes": ["The conductivity isn't settled, since the calculation gives its phonons a mean width of 16.6% of their frequencies, counting none as over 100%, which is too wide for the method, whose limit is 8%. That width may be the method's error, since the crystal has stiff bonds, with phonons up to 1161 cm⁻¹, and where such bonds swing, as in a molecular ion, this method can overstate four-phonon scattering. Without four-phonon scattering, whose calculated rates are unsure once they are so high, the mean width would be 7.2%. The fitted force constants give no imaginary phonon.", "The solution itself came to 1.05 W/(m K), as a mean over directions. That and the figures below may be far off, and count as no values. In our tests, crystals that were too anharmonic mostly came out at 0.4 to 0.9 times their measured conductivities, but CuI at 4 times. The force constants were fitted to the forces in 70 randomly displaced supercells, with Born charges found by perturbation theory with r²SCAN.", "By direction, the solution came to 0.88 W/(m K) along a, 0.73 along b and 1.55 along c.", "The heat capacity is 2.28 MJ/(m³ K). In displacements as large as classical thermal motion's, the cubic forces are 19% of the harmonic ones. The strongest bonds set that figure, which says little of a loosely held atom. Over all the modes, most of which carry little heat, the phonons' widths are on average 16.6% of their frequencies, and would be 7.2% without four-phonon scattering. Four-phonon collisions make 39% of the scattering of those that carry the heat.", "Half of the heat is carried by phonons below 163 cm⁻¹, and nine tenths below 702, in a spectrum that reaches 1161 and whose widest gap runs from 753 to 862. Half is carried by free paths of over 0.80 nm, in modes that hold 5.4% of the heat capacity. Half is carried by phonons that are faster than 2.3 km/s, and half by those that live longer than 0.36 ps. These medians follow whichever modes still carry the heat, so more scattering can raise them. Those figures are of the mean over directions. In the worst one, half of the heat is carried by modes that hold 0.08% of the heat capacity, and the carriers' velocities have a median component that way of 2.0 km/s, and their lifetimes a median of 4.8 ps. In the best, those are 4.3%, 2.2 km/s and 0.34 ps.", "By frequency, in steps of 100 cm⁻¹ from zero, the shares of the heat are 46, 7, 7, 7, 11, 6, 6, 3, 1 and 4%, with 2% above 1000. By branch, counted from the lowest at each wavevector, the first 6 carry 10, 16, 10, 1, 1 and 1%, and the other 54 together 60%.", "These are the 8 modes with the largest shares of the heat on this mesh of 378 wavevectors, each with its number of equivalent wavevectors, its frequency, speed and lifetime, and their joint share: branch 3 at q = (0, 0, 1/7), ×2, 34 cm⁻¹, 4.8 km/s, 5.7 ps, 3.1%; branch 2 at q = (0, 0, 1/7), ×2, 16 cm⁻¹, 2.4 km/s, 21 ps, 2.9%; branch 3 at q = (0, 1/3, 0), ×2, 31 cm⁻¹, 4.2 km/s, 5.7 ps, 2.8%; branch 2 at q = (0, 1/3, 0), ×2, 17 cm⁻¹, 2.3 km/s, 18 ps, 2.6%; branch 2 at q = (1/9, 0, 1/7), ×4, 28 cm⁻¹, 2.7 km/s, 7.0 ps, 2.2%; branch 2 at q = (1/9, 1/3, 0), ×4, 27 cm⁻¹, 2.5 km/s, 7.1 ps, 2.0%; branch 2 at q = (1/9, 0, 0), ×2, 16 cm⁻¹, 2.2 km/s, 16 ps, 1.9%; branch 1 at q = (0, 1/3, 1/7), ×4, 18 cm⁻¹, 2.1 km/s, 8.9 ps, 1.8%. The modes nearest Γ also stand for the longer waves that the mesh misses, so their shares, and those of the lowest frequencies, depend on the mesh. The four-phonon rates are sampled at random, so the lifetime and share of a mode that is scattered mostly that way can be far off.", "It would be 54% higher without four-phonon scattering, the same with one isotope of each element, and the same by relaxation times. Tunnelling between modes gives 54% of it, or 0.56 W/(m K), which is left out of the shares of the heat above. Our own correction for the longest sound waves, which phono3py's mesh samples poorly, gives 5% of the conductivity. In grains of 100 nm, whose walls scatter every phonon, it is 1.02 W/(m K), or 97% as much. That includes 0.57 W/(m K) of tunnelling, which was calculated again with the walls' scattering added to the modes' widths. Of the heat in those grains, tunnelling aside, half is carried below 201 cm⁻¹ and nine tenths below 709, and the lowest three branches carry 33%. With tunnelling, the conductivity within such a grain is 0.85 W/(m K) along a, 0.70 along b and 1.51 along c. Tunnelling isn't calculated again for the mean values without four-phonon scattering and with one isotope of each element, but is held at 0.56 W/(m K).", "By the fitted force constants, the lowest optical mode at Γ is 52 cm⁻¹, moving the atoms mostly along a, with 76% of its kinetic energy on Pb and 13% on O (11% on O3); and the lowest mode of the waves that double the cell, at the zone-boundary point q = (1, 0, 0) ≡ (0, 1, 0), is 25 cm⁻¹, moving the atoms mostly along a, with 47% of its kinetic energy on Pb, 34% on Ra and 14% on O (12% on O3). Under 40 cm⁻¹ the fit can be off by tens of cm⁻¹, and can hide a weak instability. A mode can be low because its atoms are heavy, so these shares needn't show which atom is held most loosely.", "At 600 K its phonons are strongly damped. Heat then also shifts their frequencies, which is left out, and can change the value by a third or more. The widths and the four-phonon share may be too high, and the conductivity too low, since the crystal has stiff bonds, with phonons up to 1161 cm⁻¹, and where such bonds swing, as in a molecular ion, this method can overstate four-phonon scattering.", "A separate calculation of its harmonic spectrum, by frozen waves, found no imaginary mode at its own wavevectors."]}, "run_times": {"this_property": ["Drawing of randomly displaced supercells: 2 s on 4 vCPUs (AMD EPYC).", "r²SCAN single point, 70 runs: from 19 s (80 atoms, 4 k-points) to 2.8 min (100 atoms, 4 k-points) on 16 vCPUs, summing to 65 min.", "r²SCAN single point, 4 runs (60 atoms, 4 k-points): 79 to 84 s each on 4 vCPUs (Intel Xeon), summing to 5.5 min.", "r²SCAN DFPT permittivity and Born charges with their ground state (20 atoms, 36 k-points, 128-point k-mesh for the field's response in a reduced basis): 4.5 min on 16 vCPUs (Intel Xeon).", "phono3py and FourPhonon, phonon Boltzmann transport with three-phonon scattering and randomly sampled four-phonon processes, after a fit of force constants to given forces (20 atoms, 378 three-phonon q-points): 4.5 min on 16 vCPUs (AMD EPYC).", "Together these used 20 vCPU-hours."]}}